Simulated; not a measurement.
{"formula": "C28H20Br2HgN8O2", "space_group": "P-1", "property": "self-trapping of a carrier as a small polaron", "of": {"carrier": "hole"}, "method": {"name": "r²SCAN+rVV10 supercell at one k-point, searched from several distortions in PBEsol, with the carrier's self-interaction avoided by taking its energy from an orbital of the distorted, neutral cell and its forces from a run with a twentieth of it, and corrected for the cell's size", "program": "VASP 6.6.1, with our DFT code for the permittivities, and pydefect 0.10.1 for the correction", "known_error": "In 34 cases in oxides and halides, of which only three were free holes, it agreed with measurement on whether a carrier traps itself."}, "notes": ["A starting distortion around a single atom was calculated for Br and C, and for no other element.", "Only a few of the crystal's bonds and sites were distorted, so a trap elsewhere isn't ruled out.", "The values leave out spin–orbit coupling.", "The remaining notes are on the crystal's structure and ground state.", "The gap in r²SCAN+rVV10 is typically 20 to 30% too narrow, by our tests."], "caution": "The crystal's structure or ground state is in some doubt; see the notes after the results.", "structure": {"cell": {"a": 3.8, "b": 12.009, "c": 14.173, "alpha": 99.27, "beta": 90.89, "gamma": 90.61}, "sites": [["Hg", "1a", 0, 0, 0], ["C", "2i", -0.0024, 0.8959, 0.6616], ["C", "2i", 0.0158, 0.5637, 0.8015], ["C", "2i", 0.0369, 0.4776, 0.7216], ["C", "2i", 0.0421, 0.3037, 0.5709], ["C", "2i", 0.0741, 0.0953, 0.2415], ["C", "2i", 0.1016, 0.6321, 0.2733], ["C", "2i", 0.1281, 0.2075, 0.4042], ["C", "2i", 0.1332, 0.458, 0.1156], ["C", "2i", 0.1922, 0.4943, 0.6354], ["C", "2i", 0.1998, 0.4078, 0.5597], ["C", "2i", 0.1856, 0.0793, 0.7841], ["C", "2i", 0.2459, 0.6524, 0.1865], ["C", "2i", 0.2612, 0.5671, 0.1095], ["C", "2i", 0.2711, 0.0676, 0.6877], ["O", "2i", 0.3143, 0.2773, 0.3738], ["N", "2i", 0.0174, 0.2131, 0.4955], ["N", "2i", 0.0203, 0.9971, 0.8191], ["N", "2i", 0.1011, 0.717, 0.3494], ["N", "2i", 0.177, 0.9758, 0.6264], ["H", "2i", 0.1246, 0.8547, 0.4912], ["H", "2i", 0.1226, 0.6467, 0.7965], ["H", "2i", 0.1495, 0.3911, 0.0546], ["H", "2i", 0.2079, 0.1627, 0.2131], ["H", "2i", 0.2536, 0.1546, 0.8344], ["H", "2i", 0.3055, 0.5762, 0.63], ["H", "2i", 0.3144, 0.4175, 0.4924], ["H", "2i", 0.3432, 0.7363, 0.1818], ["H", "2i", 0.3736, 0.5843, 0.0435], ["H", "2i", 0.4214, 0.1331, 0.661], ["Br", "2i", 0.5657, 0.1709, 0.0259]], "relaxed_in": "r²SCAN+rVV10", "starting_structure": "a measured one from the Crystallography Open Database"}, "values": {"trapping_energy_eV": 0.0}, "ground_state": {"method": "r²SCAN+rVV10", "program": "our DFT code", "energy_above_hull_meV_per_atom": 231, "magnetic_order": "none"}, "notes_on_the_results": {"notes": ["The supercell has 183 atoms, and its images lie 11.4 Å apart. In that cell, at one mean-value k-point, away from Γ, VASP relaxed seven starting distortions with PBEsol, and then with r²SCAN+rVV10 the lowest that stayed localised and the likeliest that didn't. In r²SCAN+rVV10, at that k-point, the undistorted cell's highest filled orbital is 78% on C and 16% on N, counting only what lies within spheres about the atoms.", "No self-trapped hole was found. Held on a pair of Br that were 3.79 Å apart, it costs 0.38 eV more than a free hole at the valence-band top, and is on the verge of spreading out. So the trapping energy is given as 0. A large polaron, wider than the cell, isn't ruled out.", "The remaining notes are on the crystal's structure and ground state.", "The crystal's relaxation moved far from the starting structure.", "Its volume ends 7% smaller than in the measured structure from which it began. The calculation leaves out thermal and zero-point expansion."]}, "run_times": {"this_property": ["Our DFT code, r²SCAN single point, 2 runs (61 atoms): 10 s (16 k-points) and 21 s (72 k-points) on 16 vCPUs.", "Our DFT code, r²SCAN single point with band energies, 2 runs (61 atoms, 16 k-points): 17 s (bands at 30 k-points) and 30 s (bands at 71 k-points) on 16 vCPUs.", "Our DFT code, r²SCAN DFPT Γ-point phonons, permittivity and Born charges with their ground state (61 atoms, 24 k-points, further k-points of its own for the field's response): 3.3 min on 16 vCPUs (AMD EPYC).", "Our DFT code, r²SCAN DFPT Γ-point phonons with their ground state (61 atoms, 108 k-points): 51 min on 16 vCPUs (Intel Xeon).", "pydefect, finite-size charge corrections, 4 runs: 5 to 28 s each on 4 vCPUs (AMD EPYC), summing to 45 s."]}}